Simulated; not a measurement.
{"formula": "Ba2SrF8", "space_group": "C2/m", "property": "magnetic ground state among collinear orders", "method": {"name": "r²SCAN", "program": "dft", "known_error": "On insulators without a U in our tests, it told rightly whether a magnet has a net moment or is an antiferromagnet in 124 of 135, missed measured ordered moments by 0.4 μB on average, and gave an order to 9 of 22 that really have none. Its competing phases and elements may have used any of our builds. Put on one zero, their energies agreed within 0.13 meV per atom in nine of ten, but about one magnetic run in fifty ended in another state."}, "notes": ["The moments are spins alone, and a site's is that within a sphere whose radius is about 0.4 of its atom's shortest bond.", "A label such as F4 counts that element's sites, in the structure's order.", "Where the moments lie on non-metals, the gap in r²SCAN can be far narrower than a hybrid functional's."], "caution": "Some of these results are doubtful; see the notes after them.", "values": {"magnetic_order": "antiferromagnetic", "kind_of_order_is_decided_in_this_method": false, "net_moment_μB_per_formula_unit": 0.0, "site_moments_μB": {"F4": [0.39, -0.39], "F3": [0.55, -0.55]}, "list_of_orders_from_another_structure_or_filling": [{"order": "the ground state's order (spins opposed in none of the F–F pairs at 2.31 Å, all at 3.32 Å, none at 4.46 Å and half at 4.64 Å)", "energy_meV_per_magnetic_atom": -19.4}, {"order": "spins opposed in half of the F–F pairs at 2.31 Å, all at 3.32 Å, none at 4.46 Å and all at 4.64 Å", "energy_meV_per_magnetic_atom": -15.5}, {"order": "parallel spins", "energy_meV_per_magnetic_atom": 0}, {"order": "spins opposed in none of the F–F pairs at 2.31 Å, all at 3.32 Å, all at 4.46 Å and half at 4.64 Å", "energy_meV_per_magnetic_atom": 1.6}]}, "structure": {"cell": {"a": 13.458, "b": 4.459, "c": 6.222, "beta": 112.68}, "sites": [["Ba", "4i", 0.3196, 0, 0.3222], ["Sr", "2a", 0, 0, 0], ["F", "4i", 0.1468, 0, 0.4189], ["F", "4i", 0.159, 0, 0.9004], ["F", "4i", 0.3553, 0, 0.8248], ["F", "4i", 0.4874, 0, 0.7543]], "relaxed_in": "r²SCAN", "starting_structure": "a calculated one from the Alexandria database"}, "ground_state": {"method": "r²SCAN", "program": "dft", "energy_above_hull_meV_per_atom": 33}, "notes_on_the_results": {"notes": ["By their coarse meshes of k-points, the list's energies can be several meV off.", "The runs in the list of orders had another structure, spin state or filling of the orbitals than the ground state, so their energies don't measure the coupling of its spins.", "The crystal's relaxation began in space group Immm with 11 atoms in the primitive cell, and didn't keep that symmetry.", "The magnetic order is undecided, since the lowest states are too close to rank with confidence. One of them has a net moment of 2.0 μB per formula unit, and the values are for another. Spins are parallel out to 2.94 Å, and opposed in all of the F4–F4 pairs at 3.31 Å and in none of the F3–F3 pairs at 3.66 Å. The spins form (001) layers 2.4 to 3.3 Å apart, two up and two down.", "This is the lowest state found from 26 collinear starts. The list's distances and energies, per magnetic atom, are from rougher runs with fewer k-points, on one structure from earlier in the search, far from the final one. With the two compared states relaxed and with the full k-points, this state lies 0.1 meV per magnetic atom below parallel spins. The gap depends on the order: in r²SCAN and on the same k-points, another state, with a net moment of 2.0 μB per formula unit, has a gap that is 0.07 eV narrower. The list leaves out further states, from +2.0 up. In the list, the state at 0 is a metal. The atoms that count as magnetic here are half of the F.", "Parallel spins gain 144 meV per magnetic atom by a distortion that changes the crystal's symmetry, to which an opposed order led, and the comparison allows for that."]}}